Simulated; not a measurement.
{"formula": "SmCrO3", "space_group": "Pnma", "property": "the elastic constants, and the bulk, shear and Young's moduli, in a hybrid", "method": {"name": "small strains in a hybrid, starting from the crystal as relaxed in HSEsol", "program": "dft", "run_in": "HSEsol", "as_run": ["The DFT code strained the relaxed crystal in HSEsol. Its stresses aren't corrected for its coarse k-mesh, since we make no such correction for a magnetic insulator."], "in_general": "The crystal is strained slightly along each independent direction, in the hybrid that relaxed it and its own magnetic order. Each cell's atoms are relaxed on a coarse k-mesh, and r²SCAN's change of stress on a fine one corrects for that, except in a magnetic or correlated insulator, or where a strain nearly closes r²SCAN's gap. The moduli are Hill's means at 0 K. The DFT code relaxes the crystal and each strained cell's atoms, and gives the stresses. Our own scripts combine them and fit the constants.", "caveats": ["Our PAW files hold the 4f electrons of Sm in the core, as those of a trivalent ion, so its 4f moments and levels are left out unless a method treats that shell by name."]}, "notes": ["The DFT code strained the relaxed crystal in HSEsol. Its stresses aren't corrected for its coarse k-mesh, since we make no such correction for a magnetic insulator."], "values": {"bulk_modulus_in_GPa": 217, "shear_modulus_in_GPa": 108, "Young's_modulus_in_GPa": 279}, "structure": {"cell": {"a": 5.47, "b": 7.559, "c": 5.293}, "sites": [["Sm", "4c", 0.0559, 0.25, 0.4866], ["Cr", "4a", 0, 0, 0], ["O", "4c", 0.4763, 0.25, 0.5878], ["O", "8d", 0.2059, 0.5465, 0.7037]], "relaxed_in": "HSEsol", "starting_structure": "a calculated one from the Materials Project"}, "notes_on_the_results": {"notes": ["Elastic constants in GPa (atoms relaxed under strains of about 1%, x along a and y in the plane of a and b): C₁₁ = 309, C₁₂ = 129, C₁₃ = 182, C₂₂ = 396, C₂₃ = 141, C₃₃ = 344, C₄₄ = 103, C₅₅ = 130, C₆₆ = 124.", "A polycrystal, by Hill's mean: bulk modulus 217 GPa, shear modulus 108 GPa, Young's modulus 279 GPa, Poisson's ratio 0.29."]}, "run_times": {"this_calculation": ["HSEsol relaxation in a fixed cell for the elastic constants, 7 runs (20 atoms, 24 k-points, spin-polarised): from 6.8 min to 20 min (both of those: 5 steps) on 16 vCPUs, summing to 77 min."]}}